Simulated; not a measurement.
{"formula": "Sr2PbSnO6", "space_group": "P2_1/c", "property": "spin–orbit splittings at the band edges", "method": {"name": "r²SCAN with spin–orbit coupling", "program": "dft", "known_error": "In our tests on 11 semiconductors with no atom heavier than tellurium, r²SCAN's split-off energies were typically 5% under the measured ones (in Carrier and Wei, arXiv:cond-mat/0403409), while its gaps are usually too narrow, and its spin splittings have had only one test against measurement (Sakano et al., arXiv:1205.3005)."}, "notes": ["The bands, and so the gap, were made self-consistent with spin–orbit coupling, with no atom moved.", "The crystal has an inversion, which with time reversal keeps every level twofold, so no band's spins are split.", "Coordinates of k are in the reciprocal axes of the conventional cell.", "The remaining notes are on the crystal's structure and ground state.", "The gap of an oxide of Zn, Cd, In or tetravalent Sn in r²SCAN is often half the real one."], "values": {"r²SCAN_gap_without_the_coupling_eV": 1.59, "r²SCAN_gap_with_the_coupling_eV": 1.6, "valence_top_at": "zone-boundary point k = (0.5, 0.5, −0.5)", "conduction_bottom_at": "Γ", "valence_spin_splitting_meV": 0, "valence_spin_splitting_coefficient_α_eV_Å": 0, "conduction_spin_splitting_meV": 0, "conduction_spin_splitting_coefficient_α_eV_Å": 0}, "structure": {"cell": {"a": 5.8, "b": 5.871, "c": 10.058, "beta": 125.13}, "sites": [["Sr", "4e", 0.2596, 0.0406, 0.7502], ["Pb", "2a", 0, 0, 0], ["Sn", "2d", 0.5, 0, 0.5], ["O", "4e", 0.173, 0.0255, 0.2566], ["O", "4e", 0.2576, 0.7031, 0.0433], ["O", "4e", 0.3443, 0.2155, 0.0451]], "relaxed_in": "r²SCAN", "starting_structure": "a calculated one from the Alexandria database"}, "ground_state": {"method": "r²SCAN", "program": "dft", "energy_above_hull_meV_per_atom": 8, "magnetic_order": "none"}, "notes_on_the_results": {"notes": ["Without the coupling, neither edge is a threefold level that lies clear of the other bands, so no split-off energy is given."]}, "run_times": {"this_property": ["r²SCAN+SOC single point with band energies (20 atoms, 36 k-points, with a search for the band edges over many further k-points): 18 s on 16 vCPUs (Intel Xeon)."]}}